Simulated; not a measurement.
{"material": "amorphous SiO₂/largely crystalline HfO₂ with an oxide layer of 50% Be and 50% Ra", "family": "dipole layers between amorphous silica and largely crystalline hafnia", "design": {"dopant": "Ra", "codopant": "Be", "share": 50}, "added_cations_1e14_per_cm2": {"Be": 3.63, "Ra": 3.63}, "method": "Learned potentials made this structure. NEP89 quenched the two films, and PET-MAD relaxed them, and then, with every mass set to 25 u, melted the middle of the stack at 5000 K, held it at 3200 K for 4.5 ps, cooled it to 1400 K in 9 ps and then to 100 K, and relaxed it. r²SCAN at 500 eV (PAW, Γ point, dipole correction) then relaxed it for up to 12 steps, towards 0.12 eV/Å. Atoms tagged 0 stayed where the potentials put them, and those tagged 2 moved as one body. The undoped stacks' and crystalline oxides' values were calculated beforehand in the DFT code, with the same PAW files. A threshold shift is the vacuum step of a blank, which is the same stack with a layer of HfO₂, less this stack's.", "check_against_measurements": "This method missed its check: for six elements, differences between mean shifts were 0.32 V off, where 0.25 was allowed and predicting no change gives 0.44. That supports a large change's direction, and not its size. The other quantities are unchecked. No measured shift was compared for Be. No measured shift was compared for Ra.", "limits": "There is no silicon channel, gate metal or fixed charge, and the layer was put at the interface by hand. The potentials have no explicit long-range electrostatics. PET-MAD's energies favour large dipoles more than r²SCAN's do, so it probably exaggerates differences between layers. The slab's free faces can set its gap. The melt's height is fixed by an assumed volume for each oxide, which the added thickness mostly repeats.", "note": "This is one small glass. Its step scatters from glass to glass by 0.6 to 1.2 V, depending on the layer, so only the mean of many is a prediction. A state's shares are as the DFT code divides it among the atoms, and another division would give other shares.", "zero_of_the_shifts": "The blank only adds HfO₂ to HfO₂, which should shift nothing, yet its vacuum step lies 0.26 ± 0.05 V from that of the stack with no layer, for an unknown cause. So the zero of these shifts is unsure by about that much, and those from the blank were mostly more negative than the measured ones.", "threshold_shift_of_all_cells_V": {"mean": -0.628, "standard_error": 0.077, "cells": 128, "mean_from_the_stack_with_no_layer": -0.363}, "r2SCAN": {"vacuum_step_hafnia_less_silica_eV": -0.052, "slab_gap_eV": 4.061, "highest_filled_state_shares": {"O": 0.95, "Si": 0.0, "Hf": 0.05, "Ra": 0.0, "Be": 0.0}, "lowest_empty_state_shares": {"O": 0.68, "Si": 0.11, "Hf": 0.04, "Ra": 0.14, "Be": 0.03}, "threshold_shift_V": -0.681, "largest_force_left_eV_per_angstrom": 0.1, "dopants": {"Be": {"effective_coordination_number": 2.88, "oxygen_bond_angstrom": 1.547, "share_of_its_oxygens_on_Si": 0.27, "share_of_its_oxygens_on_Hf": 0.82}, "Ra": {"effective_coordination_number": 5.43, "oxygen_bond_angstrom": 2.791, "share_of_its_oxygens_on_Si": 0.19, "share_of_its_oxygens_on_Hf": 0.86}}, "Si_O_Si_bridges": 45, "oxygens_on_one_Si": 6, "O_O_bonds": 0}, "structure_from_the_learned_potentials": {"cell_angstrom": [10.5, 10.5, 29.0], "elements": "O O Si O O O O O O O Si O O O Si Si O O Si Si O O Si Si O O Si O Si Si O Si Si Si Si Si O Si Si O Si O Si O O O O O Si O O O O O O Si O O O O O O O Si O O Si O O O O O O Hf Hf Hf O O O Hf O O O O O Hf O O O Hf Hf Hf O O O Hf O O O O O Hf O O O O O O O Hf O O O O Hf O Hf O O Hf Hf O O O Hf O O O O O Hf O Hf Hf Hf Hf O Hf O O O Hf O Hf Ra Be O O O O O Be Be Ra O O O Ra Be Ra", "tags": "1010001011010010111101101000001110001111111110101111000010000010000101112211222121112211111212222121121221212212111112122111222222211112111222211111111111111111", "positions_angstrom": [[8.492, 9.018, 10.038], [10.096, 2.97, 6.154], [1.121, 9.65, 11.267], [10.276, 7.886, 8.277], [8.275, 9.634, 7.634], [0.673, 5.413, 7.396], [8.428, 5.011, 10.418], [6.567, 9.819, 5.489], [1.174, 6.333, 9.85], [1.331, 0.538, 12.018], [7.968, 6.648, 6.503], [7.78, 2.924, 13.045], [10.433, 0.871, 7.698], [6.603, 4.826, 8.495], [6.352, 7.677, 11.896], [10.237, 1.318, 6.144], [6.011, 1.37, 12.038], [1.297, 0.577, 14.7], [2.002, 1.09, 13.38], [2.312, 5.533, 10.679], [8.426, 7.992, 5.647], [3.669, 2.262, 11.202], [7.575, 1.816, 11.849], [3.906, 7.888, 8.053], [3.572, 6.5, 11.016], [9.047, 0.356, 5.519], [1.273, 0.52, 8.529], [5.052, 3.951, 6.673], [8.095, 9.594, 6.021], [8.754, 8.41, 8.586], [6.004, 4.486, 11.233], [3.729, 8.116, 10.988], [3.149, 2.697, 9.747], [2.573, 0.771, 5.99], [4.541, 2.48, 7.124], [5.128, 10.182, 6.154], [2.363, 8.696, 11.635], [0.757, 3.801, 12.459], [8.705, 9.413, 11.567], [7.667, 8.51, 12.408], [6.834, 5.287, 10.088], [5.051, 8.643, 11.754], [4.542, 1.917, 12.488], [2.764, 4.262, 9.803], [1.7, 5.064, 12.105], [2.347, 10.496, 7.425], [8.096, 2.42, 10.439], [4.578, 6.407, 7.904], [9.183, 3.607, 10.104], [10.455, 3.372, 11.106], [6.606, 6.877, 10.496], [1.743, 2.71, 13.176], [7.896, 7.128, 8.072], [5.435, 1.147, 6.836], [3.135, 2.264, 6.328], [9.962, 4.317, 7.116], [8.452, 0.445, 12.036], [4.354, 2.448, 8.731], [2.32, 7.533, 7.814], [6.473, 6.124, 6.146], [8.878, 5.3, 6.393], [1.109, 0.936, 5.309], [3.96, 8.615, 9.483], [0.96, 6.769, 8.289], [9.624, 3.639, 8.563], [4.681, 8.892, 7.039], [5.628, 5.337, 7.296], [1.862, 1.83, 9.291], [3.78, 10.468, 5.23], [10.25, 9.019, 11.92], [4.76, 3.145, 13.556], [0.961, 9.922, 9.69], [5.869, 5.577, 21.759], [7.124, 2.075, 23.341], [6.164, 4.781, 13.262], [6.113, 2.094, 19.656], [8.592, 5.58, 21.946], [5.87, 2.076, 21.759], [5.832, 0.327, 23.716], [1.076, 5.55, 19.677], [5.83, 7.332, 23.715], [2.029, 0.286, 19.916], [3.238, 3.625, 16.091], [7.89, 5.12, 14.248], [0.577, 3.828, 23.707], [9.708, 7.328, 22.234], [2.657, 8.849, 18.285], [8.623, 6.91, 16.202], [4.668, 3.793, 20.077], [3.483, 0.283, 18.461], [8.718, 0.297, 18.396], [7.126, 9.074, 23.341], [7.227, 0.348, 19.831], [3.344, 2.078, 21.955], [5.872, 9.073, 21.757], [9.707, 3.828, 22.233], [0.578, 0.327, 23.708], [7.66, 8.703, 18.517], [8.594, 9.077, 21.947], [2.258, 1.859, 17.952], [7.23, 3.784, 19.953], [4.456, 7.33, 22.245], [7.554, 2.125, 18.142], [8.274, 7.326, 23.764], [3.019, 3.828, 23.767], [5.244, 4.977, 17.82], [5.831, 3.83, 23.716], [2.035, 3.756, 19.588], [8.271, 3.828, 23.759], [1.869, 9.077, 23.341], [10.01, 2.075, 18.177], [0.577, 7.328, 23.708], [5.046, 7.329, 19.822], [10.006, 0.25, 20.054], [5.958, 5.406, 19.634], [4.811, 2.031, 18.067], [0.911, 2.025, 19.635], [0.62, 5.572, 21.751], [10.246, 9.05, 17.945], [1.87, 5.576, 23.339], [7.126, 5.578, 23.34], [9.99, 7.368, 20.063], [4.683, 0.333, 20.113], [10.214, 4.134, 13.621], [9.707, 0.329, 22.235], [3.342, 9.08, 21.955], [3.018, 0.328, 23.77], [3.343, 5.579, 21.953], [0.617, 2.076, 21.753], [8.273, 0.326, 23.762], [4.458, 0.329, 22.246], [8.443, 0.168, 16.391], [9.081, 7.25, 18.213], [0.961, 9.041, 19.663], [6.009, 9.204, 19.561], [4.458, 3.83, 22.244], [2.03, 7.339, 20.123], [3.559, 3.838, 18.124], [5.042, 5.135, 14.863], [0.619, 9.073, 21.753], [8.59, 2.077, 21.947], [1.871, 2.077, 23.339], [3.016, 7.328, 23.768], [8.723, 3.896, 18.527], [6.484, 1.765, 15.881], [8.462, 5.431, 15.716], [5.151, 9.686, 17.804], [2.752, 5.846, 18.317], [7.693, 5.882, 18.71], [10.29, 5.509, 18.133], [8.616, 4.121, 16.496], [4.081, 3.986, 14.915], [2.973, 7.338, 18.879], [9.988, 9.141, 15.17], [5.995, 6.734, 13.122], [3.639, 0.857, 13.348], [10.042, 3.819, 20.121], [5.67, 7.207, 16.278], [8.735, 4.005, 13.651], [0.708, 2.906, 15.95]]}, "structure_after_r2SCAN": {"cell_angstrom": [10.5, 10.5, 29.0], "elements": "O O Si O O O O O O O Si O O O Si Si O O Si Si O O Si Si O O Si O Si Si O Si Si Si Si Si O Si Si O Si O Si O O O O O Si O O O O O O Si O O O O O O O Si O O Si O O O O O O Hf Hf Hf O O O Hf O O O O O Hf O O O Hf Hf Hf O O O Hf O O O O O Hf O O O O O O O Hf O O O O Hf O Hf O O Hf Hf O O O Hf O O O O O Hf O Hf Hf Hf Hf O Hf O O O Hf O Hf Ra Be O O O O O Be Be Ra O O O Ra Be Ra", "tags": "1010001011010010111101101000001110001111111110101111000010000010000101112211222121112211111212222121121221212212111112122111222222211112111222211111111111111111", "positions_angstrom": [[8.456, 8.964, 10.032], [10.096, 2.97, 6.154], [1.096, 9.58, 11.193], [10.276, 7.886, 8.277], [8.275, 9.634, 7.634], [0.673, 5.413, 7.396], [8.385, 4.89, 10.454], [6.567, 9.819, 5.489], [1.133, 6.316, 9.848], [1.254, 0.514, 11.851], [7.968, 6.648, 6.503], [7.713, 2.73, 12.871], [10.433, 0.871, 7.698], [6.603, 4.826, 8.495], [6.399, 7.507, 11.982], [10.237, 1.318, 6.144], [5.973, 1.142, 11.771], [1.289, 0.259, 14.519], [1.948, 0.924, 13.252], [2.211, 5.457, 10.705], [8.426, 7.992, 5.647], [3.676, 2.298, 11.207], [7.526, 1.65, 11.68], [3.906, 7.888, 8.053], [3.482, 6.398, 11.062], [9.047, 0.356, 5.519], [1.273, 0.52, 8.529], [5.052, 3.951, 6.673], [8.095, 9.594, 6.021], [8.754, 8.41, 8.586], [5.931, 4.383, 11.199], [3.733, 7.999, 11.028], [3.146, 2.69, 9.755], [2.573, 0.771, 5.99], [4.541, 2.48, 7.124], [5.128, 10.182, 6.154], [2.367, 8.67, 11.573], [0.655, 3.642, 12.489], [8.714, 9.314, 11.564], [7.672, 8.441, 12.416], [6.804, 5.207, 10.114], [5.025, 8.39, 11.912], [4.557, 1.674, 12.393], [2.694, 4.234, 9.777], [1.555, 4.941, 12.091], [2.347, 10.496, 7.425], [8.046, 2.292, 10.277], [4.578, 6.407, 7.904], [9.14, 3.499, 10.09], [10.379, 3.213, 11.11], [6.601, 6.792, 10.523], [1.685, 2.567, 13.18], [7.896, 7.128, 8.072], [5.435, 1.147, 6.836], [3.135, 2.264, 6.328], [9.962, 4.317, 7.116], [8.482, 0.358, 11.948], [4.354, 2.448, 8.731], [2.32, 7.533, 7.814], [6.473, 6.124, 6.146], [8.878, 5.3, 6.393], [1.109, 0.936, 5.309], [4.04, 8.513, 9.528], [0.96, 6.769, 8.289], [9.624, 3.639, 8.563], [4.681, 8.892, 7.039], [5.628, 5.337, 7.296], [1.871, 1.808, 9.289], [3.78, 10.468, 5.23], [10.262, 8.897, 11.866], [4.898, 2.728, 13.583], [0.954, 9.855, 9.609], [6.147, 4.766, 21.773], [7.402, 1.264, 23.354], [6.073, 4.512, 13.264], [6.362, 1.297, 19.668], [8.87, 4.768, 21.96], [6.148, 1.265, 21.772], [6.11, -0.485, 23.729], [1.333, 4.756, 19.682], [6.108, 6.521, 23.729], [2.289, -0.507, 19.928], [3.548, 2.945, 16.1], [7.642, 4.51, 14.539], [0.855, 3.017, 23.721], [9.987, 6.516, 22.247], [2.843, 8.062, 18.268], [8.881, 6.175, 16.24], [4.924, 3.0, 20.089], [3.724, -0.503, 18.474], [8.946, -0.461, 18.37], [7.404, 8.263, 23.354], [7.475, -0.446, 19.818], [3.623, 1.267, 21.968], [6.151, 8.262, 21.771], [9.985, 3.016, 22.246], [0.856, -0.484, 23.722], [7.878, 7.88, 18.537], [8.872, 8.266, 21.96], [2.495, 1.065, 17.934], [7.483, 2.997, 20.012], [4.734, 6.519, 22.259], [7.802, 1.374, 18.199], [8.552, 6.515, 23.777], [3.297, 3.017, 23.781], [5.54, 4.145, 17.816], [6.109, 3.019, 23.729], [2.285, 2.96, 19.57], [8.55, 3.016, 23.773], [2.147, 8.265, 23.354], [10.259, 1.301, 18.168], [0.855, 6.516, 23.722], [5.357, 6.521, 19.86], [10.264, -0.535, 20.058], [6.22, 4.613, 19.642], [5.058, 1.235, 18.08], [1.161, 1.221, 19.613], [0.898, 4.76, 21.765], [10.462, 8.288, 17.962], [2.148, 4.764, 23.353], [7.404, 4.766, 23.354], [10.254, 6.561, 20.072], [4.935, -0.459, 20.13], [10.088, 3.945, 13.644], [9.986, -0.483, 22.248], [3.62, 8.269, 21.968], [3.296, -0.483, 23.784], [3.621, 4.768, 21.967], [0.895, 1.264, 21.766], [8.552, -0.485, 23.776], [4.736, -0.483, 22.26], [8.617, -0.553, 16.4], [9.324, 6.48, 18.22], [1.191, 8.26, 19.668], [6.259, 8.409, 19.584], [4.737, 3.019, 22.257], [2.285, 6.55, 20.124], [3.828, 3.035, 18.126], [4.698, 4.918, 14.608], [0.897, 8.262, 21.766], [8.868, 1.266, 21.96], [2.149, 1.266, 23.353], [3.295, 6.517, 23.782], [8.955, 3.117, 18.588], [6.793, 1.389, 15.903], [8.541, 4.728, 15.856], [5.352, 8.852, 17.85], [3.003, 5.066, 18.307], [7.959, 5.088, 18.747], [10.554, 4.703, 18.13], [8.762, 3.366, 16.526], [4.146, 3.541, 14.881], [3.13, 6.56, 18.828], [10.318, 8.509, 15.224], [6.283, 6.484, 13.183], [3.566, 0.606, 13.108], [10.307, 3.023, 20.14], [5.878, 6.542, 16.424], [8.616, 3.67, 13.69], [0.881, 2.5, 16.033]]}, "run_times": ["melt and quench of 2 cells with the learned potential PET-MAD, 64 runs (160 atoms): 2,158 to 6,108 s each on 4 vCPUs (AMD EPYC, Intel Xeon).", "r²SCAN relaxation, 128 runs (160 atoms): 242 to 1,417 s each on 16 vCPUs (AMD EPYC, Intel Xeon).", "HSE06 single point, 4 runs (160 atoms): 644 to 973 s each on 16 vCPUs (AMD EPYC, Intel Xeon)."]}